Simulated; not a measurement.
{"formula": "EuRhO3", "space_group": "Pnma", "property": "magnetic ordering temperature, exchange couplings and magnons", "method": {"name": "r²SCAN+U (U = 5.4 eV on Eu) linear response, with a classical Monte Carlo", "program": "The DFT code and UppASD 6.0.2", "known_error": "Our tests had too few crystals with such spins to give its error."}, "notes": ["These values belong to the calculated collinear order, which may well not be the real one, and another order would have others.", "The spins are turned slightly, with all the electrons free to relax, and the energy is mapped on E = −Σ J e·e over pairs of unit vectors, so a positive J favours parallel spins.", "The response is on a k-mesh of 108 points, with 212 empty bands and a smearing of 0.05 eV.", "The Curie–Weiss temperature is much rougher than an ordering temperature, and can have the wrong sign where couplings compete.", "With the same couplings, quantum spins S would have mean-field and Curie–Weiss temperatures (S + 1)/S times as large as these classical ones.", "The model leaves out the spins' dipolar energy, which matters where they order at a few kelvin.", "With a U the couplings and magnons may still be too strong. Classical spins order too low, which can hide that in the temperature.", "The remaining notes are on the crystal's structure and ground state.", "r²SCAN puts Eu's filled 4f levels too high, which narrows the gap of a compound of divalent Eu or closes it, and its volume can be 5% too small. It also binds trivalent Eu too weakly, by about 0.6 eV for each Eu atom beyond its usual error, in our test against measurement.", "Beside the open 4f shell of trivalent Ce, Eu or Yb, the gap in r²SCAN usually opens at the 4f levels, and was 4 to 8 times too narrow in our tests on five oxides.", "r²SCAN can choose the wrong magnetic order, or give one to a crystal that really has none."], "caution": "Some of these results are doubtful; see the notes after them.", "structure": {"cell": {"a": 5.745, "b": 7.695, "c": 5.363}, "sites": [["Eu", "4c", 0.0771, 0.25, 0.4754], ["Rh", "4a", 0, 0, 0], ["O", "4c", 0.4645, 0.25, 0.6126], ["O", "8d", 0.1954, 0.5546, 0.6869]], "relaxed_in": "r²SCAN", "starting_structure": "a measured one from the Crystallography Open Database"}, "values": {"curie_temperature_K": null}, "measured": ["Measurements find no magnetic order, down to 2.3 K, by magnetometry and Mössbauer spectroscopy (Nejadsattari et al., Physica B: Condensed Matter, 2019)."], "ground_state": {"method": "r²SCAN", "program": "dft", "energy_above_hull_meV_per_atom": 0, "magnetic_order": "ferromagnetic", "kind_of_order_is_decided_in_this_method": false}, "notes_on_the_results": {"notes": ["None of the figures below is given as a value, since its Eu has the moment of the trivalent ion, whose real orbital moment cancels its spin, so that the real crystal may lack the model's spins on Eu.", "In this calculation it is an insulator, with a gap of 0.56 eV. That is judged on a k-mesh, between whose points so narrow a gap may close. Its spins are Eu 6.00 μB, with what they induce around them.", "The chief couplings in meV, each with the first atom's number of such neighbours: Eu–Eu 0.00 (2 at 3.75 Å), +0.02 (2 at 3.96 Å), +0.04 (2 at 4.11 Å), −0.07 (2 at 5.09 Å), −0.03 (2 at 5.09 Å), +0.02 (2 at 5.36 Å), +0.01 (4 at 6.01 Å), +0.11 (2 at 6.20 Å).", "All of one atom's couplings add up to: Eu +0.33 meV. The model fades them out between 7 and 14 Å, and each sum is of the faded ones, though the chief couplings are given whole. Couplings that aren't listed change these sums markedly. Pairs that the crystal's symmetry relates have different couplings in this order, which no Heisenberg model on a rigid lattice would give. The couplings are therefore averaged, and then add up to: Eu +0.33 meV.", "Cooled in UppASD, the model ends in another collinear order, 0.06 meV per spin below this order. That gain is 25.1% of the cooled state's energy. In that state the Eu–Eu pairs at 4.11 Å that are parallel in this order have a mean cosine of −1.00, and the Eu–Eu pairs at 5.09 Å that are parallel in this order have a mean cosine of −1.00. That is for the averaged couplings. With those that were calculated, a small turn lowers this order's energy markedly, so a canted state or another order may lie lower.", "In a classical Monte Carlo (UppASD) the cooled state orders at 1.2 K, against 1.7 K in mean field. That state isn't the collinear order that was calculated. Couplings from small turns may not hold so far from the calculated order, so they suggest only that turning some spins would lower it. The Curie–Weiss temperature is +1.3 K for these classical spins.", "In our tests this response put near neighbours' couplings up to about 4 meV too far in favour of the order that it started from. With couplings as weak as these, that can decide whether the order is stable, and raise its temperature and its magnons' energies and speeds.", "The remaining notes are on the crystal's structure and ground state.", "Learned potentials relaxed some other structures of this formula and put them higher, and DFT didn't calculate them, so one may still be lower.", "Its Eu has a moment of about 6 μB, which marks it as trivalent, or nearly so. The real trivalent ion has no moment in its ground state, since its orbital moment, which is left out here, cancels its spin. r²SCAN also puts its one empty majority-spin 4f level at or just above the Fermi level, which closes any real gap or makes it far too narrow.", "The magnetic order is undecided, since an order that lay near or below parallel spins in rougher runs has no final run on this structure.", "A distortion to a lower symmetry shifts atoms by up to 0.04 Å, which is averaged out in the structure that is given."]}, "run_times": {"this_property": ["r²SCAN+U single point (20 atoms, 72 k-points, spin-polarised, light settings): 43 s on 4 vCPUs (AMD EPYC).", "r²SCAN+U single point with exchange couplings (20 atoms, 108 k-points, spin-polarised): 12 min on 16 vCPUs (AMD EPYC).", "UppASD, classical Heisenberg Monte Carlo temperature scan with the model's ground state (4 spins and 376 couplings per cell, supercells of some thousands of spins): 35 s on 16 vCPUs (AMD EPYC).", "Together these used 3.4 vCPU-hours."]}}